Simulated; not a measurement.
{"formula": "IrAl3", "space_group": "P6_3/mmc", "property": "surface energy and work function", "of": {"face": "(1 0 -1 1)", "termination": "Al, with 2 Al at 0.55 Å beneath it as cut"}, "method": {"name": "r²SCAN on a slab", "program": "dft", "known_error": "In our r²SCAN tests, work functions were 0.2 eV too low on average and up to 0.7 (37 faces of 16 crystals), and five elements' mean surface energies within 21% of measurement; compounds' are untested."}, "notes": ["The surface stress is rough: in our test on one face of a metal, it went from 0.8 to 1.9 N/m with the mesh and the thickness.", "The cut breaks 30.0 Al–Al (2.64 to 2.80 Å) and 21.8 Ir–Al (2.47 to 2.80 Å) bonds per nm², for the two new faces together.", "The slab is bare and stoichiometric. A learned potential (PET-OMat) chose its cut and starting positions, from which r²SCAN relaxed it. A reconstruction may have been missed, and no other thickness was tried.", "The values leave out spin–orbit coupling."], "structure": {"cell": {"a": 4.271, "c": 7.743}, "sites": [["Ir", "2c", "1/3", "2/3", 0.25], ["Al", "2b", 0, 0, 0.25], ["Al", "4f", "1/3", "2/3", 0.5798]], "relaxed_in": "r²SCAN", "starting_structure": "a calculated one from the Materials Project", "slab": {"atoms": 32, "thickness_A": 13.3, "surface_cell": {"a": 4.27, "b": 8.84, "gamma": 76.0}}}, "values": {"surface_energy_J_per_m2": 1.43, "work_function_eV": 4.25, "tensile_surface_stress_averaged_over_directions_N_per_m": 1.6, "outer_atoms_move_out_from_slab_middle_A": {"Al": -0.14}}, "ground_state": {"method": "r²SCAN", "program": "dft", "energy_above_hull_meV_per_atom": 0, "magnetic_order": "none"}, "run_times": {"this_property": ["The learned potential PET-OMat, first guess at the structure, which DFT may not use (8 atoms): 19 s on 4 vCPUs (Intel Xeon).", "The learned potential PET-OMat, screening and relaxations of candidate slabs, 3 runs (at most 112 atoms): from 26 s (1 face) to 2.1 min (13 faces) on 16 vCPUs (Intel Xeon), summing to 3.3 min.", "r²SCAN relaxation in a fixed cell, 3 runs (cell with vacuum): from 11 s (16 atoms, 81 k-points, 5 steps) to 2.1 min (32 atoms, 45 k-points, 8 steps) on 16 vCPUs (AMD EPYC), summing to 2.8 min.", "r²SCAN single point, 4 runs: from 9 s (8 atoms, 1,521 k-points) to 63 s (8 atoms, 1,820 k-points) on 4 vCPUs (AMD EPYC), summing to 2.1 min.", "r²SCAN single point, 2 runs (91 k-points, cell with vacuum): 16 s (24 atoms) and 68 s (32 atoms) on 16 vCPUs.", "Together these used 2.2 vCPU-hours.", "These runs were for 3 cuts of its faces together."]}}